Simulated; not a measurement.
{"series": "Ions by the loss of X from B(NEt2)X2, in the gas", "what_changes": "the ligand X", "about": "These values are gathered from the members' own records, and the series may have further members that aren't given here. A pair of members is compared in the methods that have both. The methods disagree on it if two put it in opposite orders, each by more than any stated margin, and it's otherwise too close to tell if one is within that margin. Signs are counted likewise. A percentage is null where the mean size is within the margin. Agreement between methods doesn't show that they're right.", "quantities": [{"quantity": "the threshold at 0 K of dissociative attachment, with the electron on what is lost, in eV", "methods_and_checks": ["A threshold is the least energy that an electron has to bring for the parts at rest, with no barrier or resonance calculated, and a negative one means that the step gives out energy. Single points in PySCF, in a triple-zeta basis with diffuse functions (quadruple zeta for CCSD(T)), on ωB97X-D3(BJ) structures, with a shared spin–orbit shift and, unless the value is vertical, zero-point energy. A member may never have been made. Each ion has the lowest form that any start reached. Other isomers weren't searched for, and may lie lower. Thresholds of attachment aren't checked against measurements."], "members": [{"member": "e⁻ + BH2(NEt2) → BH(NEt2) + H⁻ (X = H)", "ωB97M-V": 3.81, "PBE0-D3(BJ)": 3.75, "r²SCAN-D4": 3.61, "B2GP-PLYP-D3(BJ)": 3.94, "CCSD(T)": 3.8}, {"member": "e⁻ + BMe2(NEt2) → BMe(NEt2) + CH3⁻ (X = Me)", "ωB97M-V": 4.4, "PBE0-D3(BJ)": 4.3, "r²SCAN-D4": 4.13, "B2GP-PLYP-D3(BJ)": 4.32, "CCSD(T)": 4.3}, {"member": "e⁻ + BCl2(NEt2) → BCl(NEt2) + Cl⁻ (X = Cl)", "ωB97M-V": 1.69, "PBE0-D3(BJ)": 1.57, "r²SCAN-D4": 1.45, "B2GP-PLYP-D3(BJ)": 1.6, "CCSD(T)": 1.63}], "agreement": {"margin": 0.05, "all methods": {"on_each_member's_sign": {"agree": 3, "disagree": 0}, "on_each_pair's_order": {"agree": 3, "disagree": 0}}, "PBE0-D3(BJ) against ωB97M-V": {"on_each_member's_sign": {"agree": 3, "disagree": 0}, "on_each_pair's_order": {"agree": 3, "disagree": 0}, "mean_difference": -0.0933, "mean_absolute_difference_as_percent_of_the_mean_size": 2.8, "mean_absolute_difference_in_changes_between_members_as_percent_of_their_mean_size": 2.2}, "r²SCAN-D4 against ωB97M-V": {"on_each_member's_sign": {"agree": 3, "disagree": 0}, "on_each_pair's_order": {"agree": 3, "disagree": 0}, "mean_difference": -0.237, "mean_absolute_difference_as_percent_of_the_mean_size": 7.2, "mean_absolute_difference_in_changes_between_members_as_percent_of_their_mean_size": 2.6}, "B2GP-PLYP-D3(BJ) against ωB97M-V": {"on_each_member's_sign": {"agree": 3, "disagree": 0}, "on_each_pair's_order": {"agree": 3, "disagree": 0}, "mean_difference": -0.0133, "mean_absolute_difference_as_percent_of_the_mean_size": 3.0, "mean_absolute_difference_in_changes_between_members_as_percent_of_their_mean_size": 8.1}, "CCSD(T) against ωB97M-V": {"on_each_member's_sign": {"agree": 3, "disagree": 0}, "on_each_pair's_order": {"agree": 3, "disagree": 0}, "mean_difference": -0.0567, "mean_absolute_difference_as_percent_of_the_mean_size": 1.7, "mean_absolute_difference_in_changes_between_members_as_percent_of_their_mean_size": 3.3}}}, {"quantity": "the threshold at 0 K of dissociative ionisation, in eV", "methods_and_checks": ["A threshold is the least energy that an electron has to bring for the parts at rest, with no barrier or resonance calculated, and a negative one means that the step gives out energy. Single points in PySCF, in a triple-zeta basis with diffuse functions (quadruple zeta for CCSD(T)), on ωB97X-D3(BJ) structures, with a shared spin–orbit shift and, unless the value is vertical, zero-point energy. A member may never have been made. Each ion has the lowest form that any start reached. Other isomers weren't searched for, and may lie lower. The check that follows covers only the members that are marked as within it. On 16 measured thresholds of dissociative ionisation (of halomethanes, three hydrides and three carbonyls), ωB97M-V is off by a mean of 0.25 eV (2.1%), which passes the limit of 3% that was set beforehand, as do its trends."], "members": [{"member": "e⁻ + BH2(NEt2) → BH(NEt2)⁺ + H + 2 e⁻ (X = H)", "ωB97M-V": 10.49, "PBE0-D3(BJ)": 10.46, "r²SCAN-D4": 10.48, "B2GP-PLYP-D3(BJ)": 10.45, "CCSD(T)": 10.59}, {"member": "e⁻ + BMe2(NEt2) → BMe(NEt2)⁺ + CH3 + 2 e⁻ (X = Me)", "ωB97M-V": 9.71, "PBE0-D3(BJ)": 9.68, "r²SCAN-D4": 9.5, "B2GP-PLYP-D3(BJ)": 9.63, "CCSD(T)": 9.8}, {"member": "e⁻ + BCl2(NEt2) → BCl(NEt2)⁺ + Cl + 2 e⁻ (X = Cl)", "ωB97M-V": 11.25, "PBE0-D3(BJ)": 11.26, "r²SCAN-D4": 11.24, "B2GP-PLYP-D3(BJ)": 11.18, "CCSD(T)": 11.31}], "agreement": {"margin": 0.05, "all methods": {"on_each_member's_sign": {"agree": 3, "disagree": 0}, "on_each_pair's_order": {"agree": 3, "disagree": 0}}, "PBE0-D3(BJ) against ωB97M-V": {"on_each_member's_sign": {"agree": 3, "disagree": 0}, "on_each_pair's_order": {"agree": 3, "disagree": 0}, "mean_difference": -0.0167, "mean_absolute_difference_as_percent_of_the_mean_size": 0.2, "mean_absolute_difference_in_changes_between_members_as_percent_of_their_mean_size": 2.6}, "r²SCAN-D4 against ωB97M-V": {"on_each_member's_sign": {"agree": 3, "disagree": 0}, "on_each_pair's_order": {"agree": 3, "disagree": 0}, "mean_difference": -0.0767, "mean_absolute_difference_as_percent_of_the_mean_size": 0.7, "mean_absolute_difference_in_changes_between_members_as_percent_of_their_mean_size": 13.0}, "B2GP-PLYP-D3(BJ) against ωB97M-V": {"on_each_member's_sign": {"agree": 3, "disagree": 0}, "on_each_pair's_order": {"agree": 3, "disagree": 0}, "mean_difference": -0.0633, "mean_absolute_difference_as_percent_of_the_mean_size": 0.6, "mean_absolute_difference_in_changes_between_members_as_percent_of_their_mean_size": 2.6}, "CCSD(T) against ωB97M-V": {"on_each_member's_sign": {"agree": 3, "disagree": 0}, "on_each_pair's_order": {"agree": 3, "disagree": 0}, "mean_difference": 0.0833, "mean_absolute_difference_as_percent_of_the_mean_size": 0.8, "mean_absolute_difference_in_changes_between_members_as_percent_of_their_mean_size": 2.6}}}, {"quantity": "the threshold at 0 K of dissociative attachment, with the electron on what remains, in eV", "methods_and_checks": ["A threshold is the least energy that an electron has to bring for the parts at rest, with no barrier or resonance calculated, and a negative one means that the step gives out energy. Single points in PySCF, in a triple-zeta basis with diffuse functions (quadruple zeta for CCSD(T)), on ωB97X-D3(BJ) structures, with a shared spin–orbit shift and, unless the value is vertical, zero-point energy. A member may never have been made. Each ion has the lowest form that any start reached. Other isomers weren't searched for, and may lie lower. Thresholds of attachment aren't checked against measurements."], "members": [{"member": "e⁻ + BH2(NEt2) → BH(NEt2)⁻ + H (X = H)", "ωB97M-V": 4.58, "PBE0-D3(BJ)": 4.54, "r²SCAN-D4": 4.52, "B2GP-PLYP-D3(BJ)": 4.64, "CCSD(T)": 4.53}, {"member": "e⁻ + BMe2(NEt2) → BMe(NEt2)⁻ + CH3 (X = Me)", "ωB97M-V": 4.51, "PBE0-D3(BJ)": 4.47, "r²SCAN-D4": 4.26, "B2GP-PLYP-D3(BJ)": 4.46, "CCSD(T)": 4.34}, {"member": "e⁻ + BCl2(NEt2) → BCl(NEt2)⁻ + Cl (X = Cl)", "ωB97M-V": 4.61, "PBE0-D3(BJ)": 4.69, "r²SCAN-D4": 4.66, "B2GP-PLYP-D3(BJ)": 4.65, "CCSD(T)": 4.51}], "agreement": {"margin": 0.05, "all methods": {"on_each_member's_sign": {"agree": 3, "disagree": 0}, "on_each_pair's_order": {"agree": 2, "disagree": 0, "too_close_to_tell": 1}}, "PBE0-D3(BJ) against ωB97M-V": {"on_each_member's_sign": {"agree": 3, "disagree": 0}, "on_each_pair's_order": {"agree": 2, "disagree": 0, "too_close_to_tell": 1}, "mean_difference": 0.0, "mean_absolute_difference_as_percent_of_the_mean_size": 1.2, "mean_absolute_difference_in_changes_between_members_as_percent_of_their_mean_size": 120.0}, "r²SCAN-D4 against ωB97M-V": {"on_each_member's_sign": {"agree": 3, "disagree": 0}, "on_each_pair's_order": {"agree": 2, "disagree": 0, "too_close_to_tell": 1}, "mean_difference": -0.0867, "mean_absolute_difference_as_percent_of_the_mean_size": 2.6, "mean_absolute_difference_in_changes_between_members_as_percent_of_their_mean_size": 300.0}, "B2GP-PLYP-D3(BJ) against ωB97M-V": {"on_each_member's_sign": {"agree": 3, "disagree": 0}, "on_each_pair's_order": {"agree": 2, "disagree": 0, "too_close_to_tell": 1}, "mean_difference": 0.0167, "mean_absolute_difference_as_percent_of_the_mean_size": 1.1, "mean_absolute_difference_in_changes_between_members_as_percent_of_their_mean_size": 110.0}, "CCSD(T) against ωB97M-V": {"on_each_member's_sign": {"agree": 3, "disagree": 0}, "on_each_pair's_order": {"agree": 2, "disagree": 0, "too_close_to_tell": 1}, "mean_difference": -0.107, "mean_absolute_difference_as_percent_of_the_mean_size": 2.3, "mean_absolute_difference_in_changes_between_members_as_percent_of_their_mean_size": 120.0}}}]}